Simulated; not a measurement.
{"formula": "Mg2Cd3TeS4", "space_group": "I-4m2", "property": "point defect", "of": {"defect": "Mg vacancy"}, "method": {"name": "r²SCAN+rVV10 supercell at one k-point, searched from several starting structures in PBEsol, corrected for its size, and set against HSE06's band edges", "program": "VASP 6.6.1, with our DFT code for the band edges and the permittivity, and pydefect 0.10.1 for the correction", "known_error": "This sort of defect wasn't checked systematically, but donors' levels deeper than 0.1 eV were 0.4 eV from measured ones on average, and anion vacancies' 0.6 eV, and localised holes were up to 0.8 eV too deep; formation energies were 0.5 eV off for Schottky and Frenkel pairs, nearly all in halides, and a like calculation of neutral oxygen vacancies was 0.8 eV off."}, "notes": ["Charges from +2 to −2 were calculated, in a supercell of 90 atoms whose images lie 12.6 Å apart. There, at one mean-value k-point, away from Γ, VASP relaxed 25 defect structures with PBEsol, and then, with r²SCAN+rVV10, the best at each charge that the defect held. A relaxation stops, often at its first step in the second functional, once it is predicted to gain under 4 meV more in the first or 8 meV in the second, and that gain is counted. One that runs out of steps may have up to 50 meV left. The size correction (after Kumagai and Oba) uses a static permittivity of 8.2 to 8.3 by axis.", "At a charge of 0 or above, the vacancy's holes can bond the anions around it in many ways. So further starting structures brought those anions together, or moved one towards the empty site. The most promising new structures, if any, were also relaxed in r²SCAN+rVV10, and count where it finds them clearly lower. A still lower one isn't ruled out.", "Only the nearest neighbours are listed, so longer bonds may be left out.", "The remaining notes are on the crystal's structure and ground state.", "The gap in r²SCAN+rVV10 is typically 20 to 30% too narrow, by our tests."], "caution": "Some of these results are doubtful; see the notes after them.", "values": {"host_band_gap_eV": 1.77, "stable_charges": [0, -1, -2], "further_charges_may_be_stable": true, "transition_levels": [{"charges": "0/-1", "above_valence_band_eV": null, "below_conduction_band_eV": null}, {"charges": "-1/-2", "above_valence_band_eV": 0.54, "below_conduction_band_eV": 1.23, "kind": "hole localised at the defect"}], "formation_energy_with_fermi_level_at_valence_band_top_eV": {"0": null, "-1": 2.86, "-2": 3.4}, "formation_energy_with_fermi_level_in_mid_gap_eV": 1.63, "growth_for_these_energies": {"favours_the_defect": "most", "chemical_potentials_from_elements_at_0_K_eV": {"Mg": -2.86}, "in_equilibrium_with": ["the phases into which the crystal would decompose, in its place", "elemental Te", "solid CdS from the Materials Project", "solid CdTe from the Materials Project", "solid MgS from the Materials Project"]}, "opposite_growth": {"chemical_potentials_from_elements_at_0_K_eV": {"Mg": -1.83}, "in_equilibrium_with": ["the phases into which the crystal would decompose, in its place", "elemental Cd", "solid CdS from the Materials Project", "solid MgS from the Materials Project"], "adds_to_formation_energy_eV": 1.03}, "unpaired_electrons": {"-1": 1, "-2": 0}, "capture_of_a_carrier": {"charge_before": -1, "captures": "electron", "zero_phonon_line_eV": 1.23, "relaxation_energy_eV": 0.53, "mean_phonon_energy_meV": 25, "huang_rhys_factor": 20.9, "classical_barrier_to_nonradiative_capture_eV": 0.23, "emission_peak_if_radiative_eV": 0.7, "emission_width_at_300_K_eV": 0.41}}, "structure": {"cell": {"a": 4.211, "c": 28.906}, "sites": [["Mg", "4e", 0, 0, 0.4066], ["Cd", "2a", 0, 0, 0], ["Cd", "4e", 0, 0, 0.1875], ["Te", "2c", 0, 0.5, 0.25], ["S", "4f", 0, 0.5, 0.0495], ["S", "4f", 0, 0.5, 0.6375]], "relaxed_in": "r²SCAN+rVV10", "starting_structure": "a calculated one, made by putting other elements into a structure from the Materials Project or the Crystallography Open Database and relaxing it with the learned potential PET-OMat"}, "ground_state": {"method": "r²SCAN+rVV10", "program": "our DFT code", "energy_above_hull_meV_per_atom": 51, "magnetic_order": "none"}, "notes_on_the_results": {"notes": ["Aligned by the mean electrostatic potential, HSE06's valence-band top lies 0.26 eV below r²SCAN+rVV10's, and its conduction-band bottom 0.18 eV above r²SCAN+rVV10's, whose gap is 1.32 eV with the supercell's settings. These values leave out spin–orbit coupling, which narrows the ground state's gap by 0.09 eV. Unless it is said below, a deep level stays put while those edges move, so its depth changes by that edge's shift.", "The level (0/−1) isn't given: a further hole may well be held like the one before it, but this method can't show how deeply. At the level (−1/−2) the hole is localised on a single S (one with 2 Cd and 1 Mg neighbours). Its energy is taken from the orbital that it empties, in the distorted cell with that orbital filled, since r²SCAN would spread it out, and moves with the valence-band top from r²SCAN to HSE06. It isn't known whether the defect can turn positive.", "At a charge of −2, its 4 nearest S (at first 2.46 Å away) move about 0.05 Å inwards. At a charge of −1 the defect has the localised hole. 78% of its orbital is on one S. The S's bond to Mg, of 2.38 Å, lengthens by 0.11 Å, and its 2 bonds to Cd, of 2.47 Å, lengthen by 0.11 Å. The S moves 0.40 Å relative to those neighbours.", "At a charge of 0 it or the atoms near it can rearrange, but the best such structure that was found misses being stable by 0.44 eV where it comes nearest: one S atom nearby moves 1.0 Å, and then has 1 S at 2.11 Å, while one other S atom moves 0.9 Å.", "These energies put the crystal 51 meV per atom above its competing phases of other formulas, so it is taken as level with them, which narrows the chemical potentials' range or fixes them.", "At a charge of −1 the defect can capture an electron from the conduction-band bottom, which frees 1.23 eV. The atoms then move, by 5.1 amu^½ Å in mass-weighted distance, and give 0.53 eV to phonons, so the emission peaks at 0.70 eV. Of that relaxation, 0.10 eV is the correction for the cell's size, mostly for the ions' polarisation beyond it. The motion and its forces are only those within the cell. By the forces that set off that motion, the phonons' mean energy is 25 meV, and so the Huang–Rhys factor is 21. That makes the band 0.27 eV wide at half its height in the cold, and 0.41 eV at 300 K. The two states' parabolas cross 0.23 eV up, which is the classical barrier to capture without light. Any error in HSE06's gap passes into these energies. Stiff modes rule the phonons' mean energy, so the Huang–Rhys factor is a lower bound. In our tests in GaN, this method's emission peaks were 0.15 to 0.9 eV too low.", "These further numbers aren't settled. By r²SCAN+rVV10's own states, at +2, +1, 0 and −2, without the trapped one, (0/−2) lies 0.11 eV above the valence-band top.", "With the Fermi level at the valence-band top, Cd on Mg's site and a distant vacancy of Cd together cost 1.1 eV less, so there this vacancy may turn into such a pair.", "These numbers aren't settled, and are only for information. With the Fermi level at the valence-band top, the formation energy came out at 2.75 eV or less at a charge of 0. A bound isn't a run's energy, but that of the next charge with a weakly bound carrier added.", "With the Fermi level at the valence-band top, the formation energy is 3.69 eV at a charge of +2 and 3.93 eV at +1. By these runs those charges are never stable, and in a larger cell the defect may not keep them.", "With the Fermi level less than 0.07 eV below the conduction-band bottom its energy is below zero, so it would form until it had pushed the Fermi level back. No growth is in equilibrium with so unstable a crystal. Its own atoms' chemical potentials are on average 0.05 eV higher than those that are used, and one element's may be many times that, which would shift the formation energies, but not the levels."]}, "run_times": {"this_property": ["Our DFT code, r²SCAN single point, 2 runs (10 atoms): 8 s (49 k-points) and 33 s (243 k-points) on 4 vCPUs (Intel Xeon).", "Our DFT code, r²SCAN single point with band energies, 2 runs (10 atoms, 49 k-points): 5 s (bands at 8 k-points) and 15 s (bands at 34 k-points) on 4 vCPUs (AMD EPYC).", "Our DFT code, HSE06 single point with band energies (10 atoms, 81 k-points, bands at 1 k-point): 97 s on 16 vCPUs (AMD EPYC).", "Our DFT code, r²SCAN single point with band energies (10 atoms, 81 k-points, bands at 4 k-points): 11 s on 4 vCPUs (AMD EPYC).", "Our DFT code, r²SCAN DFPT Γ-point phonons, permittivity and Born charges with their ground state (10 atoms, 81 k-points, 200-point k-mesh for the density and further k-points of its own for the field's response): 67 s on 16 vCPUs (AMD EPYC).", "pydefect, finite-size charge corrections, 26 runs: 2 to 6 s each on 4 vCPUs (AMD EPYC), summing to 74 s.", "Its runs, timed or not, include those on the perfect crystal, and any on an element, but not those behind its hull of competing phases."]}}